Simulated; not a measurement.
{"formula": "In2S3", "space_group": "R-3c", "property": "point defect", "of": {"defect": "S on In's site"}, "method": {"name": "HSE06 supercell at one k-point, with the atoms held where r²SCAN left them after a search in PBEsol, and corrected for its size", "program": "VASP 6.6.1, with our DFT code for the band gap and the permittivities, and pydefect 0.10.1 for the correction", "known_error": "This sort of defect wasn't checked systematically, but donors' levels deeper than 0.1 eV were 0.3 eV from measured ones on average, and anion vacancies' 0.5 eV."}, "notes": ["Charges from +3 to −1 were calculated, in a supercell of 50 atoms whose images lie 9.6 Å apart. There, at one mean-value k-point, away from Γ, VASP relaxed 17 defect structures with PBEsol, and then, with r²SCAN, the best at each charge that the defect held. A relaxation stops, often at its first step in the second functional, once it is predicted to gain under 4 meV more in the first or 8 meV in the second, and that gain is counted. One that runs out of steps may have up to 50 meV left. The size correction (after Kumagai and Oba) uses a static permittivity of 17 to 22 by axis.", "Only the nearest neighbours are listed, so longer bonds may be left out.", "The remaining notes are on the crystal's structure and ground state.", "The measured crystal that matches it was made under high pressure, and may be only metastable at normal pressure.", "A real form can lie above another if it is made at high pressure or temperature. DFT can also misrank two forms, as r²SCAN puts rutile above anatase, and hcp Co above bcc."], "caution": "Some of these results are doubtful; see the notes after them.", "values": {"host_band_gap_eV": 1.39, "stable_charges": [1, -1], "further_charges_may_be_stable": true, "transition_levels": [{"charges": "+1/-1", "above_valence_band_eV": 1.31, "below_conduction_band_eV": 0.08}]}, "structure": {"cell": {"a": 6.6, "c": 17.729}, "sites": [["In", "12c", 0, 0, 0.1456], ["S", "18e", 0.2996, 0, 0.25]], "relaxed_in": "r²SCAN", "starting_structure": "a measured one from the Crystallography Open Database"}, "ground_state": {"method": "r²SCAN", "program": "our DFT code", "energy_above_hull_meV_per_atom": 21, "magnetic_order": "none"}, "notes_on_the_results": {"notes": ["VASP then ran HSE06 on three of the defect's structures and on the perfect cell, with the atoms held. Those are the states that were stable in r²SCAN or might become so, and the hybrid hasn't tested any other charge. The valence-band top is the perfect cell's highest level, moved by r²SCAN's step from its k-point to the true top, and the gap of 1.4 eV is HSE06's by our DFT code.", "As the Fermi level rises through the gap, the defect's charge goes from +1 to −1. (+1/−1) lies 1.31 eV above the valence-band top and 0.08 eV below the conduction-band bottom. It takes more than one electron at once, but there the charge 0 lies 0.02 eV higher, so near that a negative U isn't shown.", "Counting from the valence-band top, the study from r²SCAN's energies, in the same gap, has (+1/−1) at 1.28 eV.", "At a charge of +1, it has 3 S at 2.07 to 2.33 Å, where In had 6 S at 2.57 to 2.71 Å (of which 3 S are now 2.97 to 3.03 Å away), and lies 0.6 Å off the site. At a charge of −1, it has 3 S at 2.15 to 2.51 Å, where In had 6 S at 2.57 to 2.71 Å (of which 3 S are now 3.57 to 3.60 Å away), and lies 1.2 Å off the site.", "The level (+1/−1) lies so near the conduction-band bottom that the charge −1 may not be stable.", "The remaining notes are on the crystal's structure and ground state.", "The crystal lies 21 meV per atom above another structure of this formula, a measured one (COD 4000813) in space group I4_1/amd.", "At its size, the gap in r²SCAN is typically 20 to 40% too narrow, by our tests, and can be under half the real one."]}, "run_times": {"this_property": ["Our DFT code, r²SCAN single point (10 atoms, 50 k-points): 3 s on 4 vCPUs (AMD EPYC 9R45).", "Our DFT code, HSE06 single point with band energies (10 atoms, 4×4×4 k-mesh, bands at 2 k-points): 26 s on 16 vCPUs (AMD EPYC).", "Our DFT code, r²SCAN single point with band energies (10 atoms, 108 k-points, bands at 4 k-points): 4 s on 4 vCPUs (AMD EPYC 9R45).", "Our DFT code, r²SCAN DFPT Γ-point phonons, permittivity and Born charges with their ground state (10 atoms, 100 k-points, 8×8×8 k-mesh for the density and further k-points of its own for the field's response): 2.5 min on 4 vCPUs (Intel Xeon 6975P-C).", "pydefect, finite-size charge corrections, 19 runs: 2 to 3 s each on 4 vCPUs, summing to 44 s.", "Its runs, timed or not, include those on the perfect crystal, and the semilocal search for the defect's structures."]}}